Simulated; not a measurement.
{"what": "the O 1s and Si 2p XPS lines at a defect", "defect": "interstitial H", "place": "1.5 Å into the amorphous SiO₂ from interface 1, monoclinic HfO₂(001) under amorphous SiO₂", "stack": "monoclinic HfO₂(001) on amorphous SiO₂", "series": ["XPS lines: interstitial H in a stack of monoclinic HfO₂(001) on amorphous SiO₂, by its depth at interface 1, monoclinic HfO₂(001) under amorphous SiO₂"], "model": "The clean cell has 267 atoms and is 11.5 × 11.6 Å in the plane. It repeats 13 Å of monoclinic HfO₂ and 14 Å of amorphous SiO₂, with no vacuum. The periodic stack has 13 Å of monoclinic HfO₂(001), at its own lattice, and 14 Å of amorphous SiO₂, with two abrupt interfaces and no hydrogen. The glass was melted and quenched between the crystal's faces, with springs to keep the crystal whole, on the learned potential NEP89, and then annealed on the learned potential PET-MAD, while a restraint kept the layers from polarising along the normal. This one was chosen from 8 that r²SCAN relaxed, by their energies, gaps, built-in fields and odd coordinations. r²SCAN aged it by keeping whichever of 377 local disturbances lowered it, and relaxed its atoms and its period. It is one model of many possible local structures.", "method": "XPS binding energies by ΔSCF in VASP 6.6.1, with plane waves to 420 eV and PAW potentials, in the screened hybrid HSE06, the meta-GGA r²SCAN and the GGA PBEsol, each self-consistent. A binding energy is the total energy with one core electron taken from one atom, less the ground state's, with the atoms held. The valence electrons relax about the hole. The hole is spherical and has no spin, and the other core electrons are frozen, so there are no multiplets, spin–orbit splittings, satellites or widths. The structures were relaxed beforehand in our DFT code's HSE06. The runs have the one k-point (¼, ¼, ¼). The electron leaves the cell, and the hole's periodic images are removed by this study's own solution of Komsa and Pasquarello's model, with the layers' calculated optical permittivities. That leaves a lone hole at its nearest interface, with the thick layer on each side going on for ever, and with any layer of under 8.5 Å between them as it is. No layer has free carriers. The defect has the lowest form that a search found near its site, from starts that were built by rule or proposed by learned potentials. It's named as it was built, and its bonds show what it became. Only a few of the added and near atoms have a hole. Most near ones were picked for a bond to an added atom or for the largest change of their potential in our DFT code, so they aren't typical. Each charge has the spin that a search for lower electronic states found in our DFT code, and keeps it with the hole. Of the charges that stayed at the defect, those given are up to three that HSE06 has lowest as the Fermi level crosses the gap of monoclinic HfO₂, with the one at its top, and the neutral one of a bare O vacancy. None under −4 was tried, and those over +4 only for some impurities and added protons. The defect's own images are removed by that model too, with static permittivities, and its cell is lined up with the clean stack at the far atoms. The PAW files are H, Hf_sv_GW, O and Si_GW. VASP's warning from BRMIX comes once, as a charged cell's run starts from neutral atoms' densities, and is harmless there. Where mixing didn't settle, a run went on by direct minimisation, and any error from FEXCP is that first try's.", "known_errors": "Against measurements, this study's HSE06 values (r²SCAN's at metals) were off on average by 0.32 eV (28.4%) in 55 shifts of atoms at interfaces or defects (with the right sign in 50 of the 51 of 0.3 eV or more), 0.33 eV (12.1%) in 16 shifts between layers (with the right sign in 16 of the 16 of 0.3 eV or more) and 0.42 eV (42% of a typical shift of 1 eV) in 38 lines counted from another element's or from a metal's Fermi level. Our marks are 25% with nine right signs in ten for each of the first two groups, and 0.5 eV for the third. By those, the first misses. Without GeO₂'s values, whose miss led us to change Ge's PAW file, the first group was 0.29 eV (26.6%) off, and the first misses. 49 more measured values have no calculated one. A measured peak's assignment to a bonding is itself often inferred, and some were measured on another shell, as Ga's and Ge's 3d. Of the shifts in the first two groups, O's 12 were 0.50 eV (32.1%) off; Si's 36 were 0.20 eV (10.8%) off. As a test of the frozen core, HSE06's shifts between gas molecules were set against all-electron ΔSCF in PySCF: O 1s was, on average over 15 shifts, 0.02 eV (1%) off; Si 2p was, on average over 5 shifts, 0.26 eV (12%) too large. In r²SCAN, a cell of twice the area moved six shifts in three clean stacks by up to 0.04 eV (4% of a shift of 1 eV), and a 4 × 4 mesh of k-points by up to 0.01. A shift between two layers includes this model's interface dipole. Its error can only be judged from the band offsets, which have the functional's own error too. In our DFT code's HSE06 its barrier for holes from monoclinic HfO₂ into amorphous SiO₂, as a mean over its interfaces, is 0.44 eV (43%) under the median of 2 laboratories' measurements. Over this study's defects the size checks average 0.02, 0.03 and 0.07 eV at charges 0, ±1 and ±2 (about 9, 3 and 6% of the initial-state changes), though far-reaching forms have none. At ±3 and ±4, where few have one, the correction for the defect's images averages 0.4 eV (25%). No higher charge has one, so those are the least sure. ", "notes": ["With the defect in charge −1, Si166 lies 1.3 Å from its own site in the clean stack."], "conventions": "A shift is positive where the binding energy is higher, and counts from a layer's mean line in the clean stack: O 1s from that of the monoclinic HfO₂ and Si 2p from that of the amorphous SiO₂. A mean line is that of the layer's regular inner atoms, with their mean initial state and the mean screening of up to three of them. A shift's initial-state part is that of the core's Kohn–Sham level in the ground state, and its final-state part is the rest, which comes from how the hole is screened. Each binding energy is calculated as a difference from the same line in a gas, and put on an absolute scale by the measured O 1s at 539.9 eV in H₂O (as given in Huang, J. Chem. Theory Comput., 20, 7990, 2024) and Si 2p at 107.3 eV in SiH₄ (as given in Ozaki, arXiv:1607.05544, 2016). A shift uses no measured value. The valence edge of monoclinic HfO₂ is its bulk's, at the layer's middle in the clean stack, in each functional's own bands, and a crystal's includes spin–orbit coupling. Its distance from this cell's last filled level is our DFT code's, with r²SCAN's for PBEsol. A measurement from the Fermi level is higher by that level's height over the edge. An IAO charge is an atom's charge in our DFT code's intrinsic atomic orbitals, in HSE06, without the hole. Atoms keep their numbers in the clean stack. A depth counts from the plane that divides two layers, which an interface's own atoms can lie on either side of. Interface 1 is monoclinic HfO₂(001) under amorphous SiO₂. Interface 2 is monoclinic HfO₂(001) over amorphous SiO₂. Added atoms follow the last. A change is an atom's binding energy with the defect, less its own in the clean stack. Places in Å count from the defect's centre, with z across the layers. A size check is what a cell of twice the area, relaxed again, would add to a line's initial-state part, going by the potential at that atom in our DFT code's HSE06. The values don't include it.", "mean_lines_of_the_clean_stack": [{"line": "O 1s", "layer": "monoclinic HfO₂", "inner_atoms": 50, "of_which_a_hole_counts_in_the_mean": 3, "shift_eV": "the zero", "O 1s binding energy from the valence edge of monoclinic HfO₂, eV": {"HSE06": 527.41, "r²SCAN": 528.12, "PBEsol": 528.53}, "standard_deviation_of_their_initial_state_shifts_in_PBEsol_eV": 0.21, "slope_of_the_layer's_initial_state_shifts_along_z_in_PBEsol_eV_per_nm": 0.04, "part of the line that is screening by the other layers, in the continuum model, eV": 0.05}, {"line": "Si 2p", "layer": "amorphous SiO₂", "inner_atoms": 20, "of_which_a_hole_counts_in_the_mean": 3, "shift_eV": "the zero", "Si 2p binding energy from the valence edge of monoclinic HfO₂, eV": {"HSE06": 100.25, "r²SCAN": 100.96, "PBEsol": 101.05}, "standard_deviation_of_their_initial_state_shifts_in_PBEsol_eV": 0.18, "slope_of_the_layer's_initial_state_shifts_along_z_in_PBEsol_eV_per_nm": 0.07, "part of the line that is screening by the other layers, in the continuum model, eV": -0.1}, {"line": "O 1s", "layer": "amorphous SiO₂", "inner_atoms": 38, "of_which_a_hole_counts_in_the_mean": 3, "shift_eV": {"HSE06": 1.82, "r²SCAN": 1.88, "PBEsol": 1.8}, "O 1s binding energy from the valence edge of monoclinic HfO₂, eV": {"HSE06": 529.23, "r²SCAN": 530.0, "PBEsol": 530.33}, "standard_deviation_of_their_initial_state_shifts_in_PBEsol_eV": 0.17, "slope_of_the_layer's_initial_state_shifts_along_z_in_PBEsol_eV_per_nm": 0.07, "part of the line that is screening by the other layers, in the continuum model, eV": -0.1}], "the_same_atoms_in_the_clean_stack": [{"atom": "O266", "place": "0.6 Å into the amorphous SiO₂ from interface 1", "bonds_angstrom": {"Si166": 1.596, "Hf50": 1.958}, "bond_angles_degrees": [132], "iao_charge": -0.83, "O 1s shift, eV": {"HSE06": -0.11, "r²SCAN": -0.07, "PBEsol": -0.09}, "parts_of_PBEsol's_shift_eV": {"initial_state": -0.83, "final_state": 0.74}}, {"atom": "Si166", "place": "0.9 Å into the amorphous SiO₂ from interface 1", "bonds_angstrom": {"O266": 1.596, "O260": 1.622, "O265": 1.63, "O138": 1.675}, "iao_charge": 1.76, "Si 2p shift, eV": {"HSE06": -1.08, "r²SCAN": -1.1, "PBEsol": -1.07}, "parts_of_PBEsol's_shift_eV": {"initial_state": -0.5, "final_state": -0.57}}, {"atom": "O138", "place": "0.2 Å into the amorphous SiO₂ from interface 1", "bonds_angstrom": {"Si166": 1.675, "Hf45": 2.178, "Hf47": 2.219}, "bond_angles_degrees": [102, 104, 139], "iao_charge": -0.86, "O 1s shift, eV": {"HSE06": 0.37, "r²SCAN": 0.4, "PBEsol": 0.36}, "parts_of_PBEsol's_shift_eV": {"initial_state": -0.15, "final_state": 0.51}}], "with_the_defect": [{"charge": "+1", "net_spin_moment_mu_B": 0, "Fermi levels at which our DFT code's HSE06 has it lowest of the charges that stayed at the defect, in eV over the valence edge of monoclinic HfO₂ where that layer comes nearest, in a gap of 5.68 eV": [0.0, 4.09], "place": "1.5 Å into the amorphous SiO₂ from interface 1", "new_bonds_angstrom": {"Si166–O245": 1.8, "O266–H268": 0.96}, "atoms_with_a_hole": [{"atom": "O266", "which": "bonded to the added H", "place": "0.7 Å into the amorphous SiO₂ from interface 1", "bonds_angstrom": {"H268": 0.962, "Si166": 1.827, "Hf50": 2.192}, "bond_angles_degrees": [105, 119, 136], "iao_charge": -0.78, "O 1s shift, eV": {"HSE06": 2.4, "r²SCAN": 2.41, "PBEsol": 2.26}, "parts_of_PBEsol's_shift_eV": {"initial_state": 0.97, "final_state": 1.29}, "change_eV": {"HSE06": 2.51, "r²SCAN": 2.48, "PBEsol": 2.35}, "parts_of_PBEsol's_change_eV": {"initial_state": 1.8, "final_state": 0.55}, "size_check_eV": 0.02}, {"atom": "Si166", "which": "2.3 Å from the defect's centre", "place": "1.1 Å into the amorphous SiO₂ from interface 1", "bonds_angstrom": {"O265": 1.645, "O260": 1.679, "O138": 1.706, "O245": 1.798, "O266": 1.827}, "iao_charge": 1.73, "Si 2p shift, eV": {"HSE06": 0.19, "r²SCAN": 0.14, "PBEsol": 0.09}, "parts_of_PBEsol's_shift_eV": {"initial_state": 0.74, "final_state": -0.65}, "change_eV": {"HSE06": 1.27, "r²SCAN": 1.24, "PBEsol": 1.16}, "parts_of_PBEsol's_change_eV": {"initial_state": 1.24, "final_state": -0.08}, "size_check_eV": 0.01}, {"atom": "O138", "which": "3.4 Å from the defect's centre", "place": "at interface 1", "bonds_angstrom": {"Si166": 1.706, "Hf45": 2.114, "Hf47": 2.166}, "bond_angles_degrees": [94, 104, 158], "iao_charge": -0.83, "O 1s shift, eV": {"HSE06": 0.56, "r²SCAN": 0.58, "PBEsol": 0.54}, "parts_of_PBEsol's_shift_eV": {"initial_state": 0.07, "final_state": 0.47}, "change_eV": {"HSE06": 0.2, "r²SCAN": 0.18, "PBEsol": 0.18}, "parts_of_PBEsol's_change_eV": {"initial_state": 0.22, "final_state": -0.04}, "size_check_eV": 0.01}], "near_atoms_angstrom": {"H268": [0.0, 0.0, 0.0], "O266": [-0.18, 0.52, -0.79], "O260": [-1.46, 0.88, 1.14], "Si166": [-1.71, 1.45, -0.42], "Hf50": [1.12, 0.26, -2.54], "O135": [2.08, -1.45, -1.69], "O265": [-2.69, 0.65, -1.48], "O133": [2.81, 0.97, -1.22], "O255": [1.04, 2.46, -1.96], "O130": [-0.65, -0.45, -3.24], "Si160": [-1.44, 1.4, 2.68], "O138": [-1.39, 2.7, -1.53], "Si157": [2.3, 2.49, -0.94], "O142": [3.43, -0.95, 0.54], "O196": [0.02, 2.0, 3.0], "O194": [1.9, 3.02, 0.53], "Si171": [3.56, -1.27, -1.0]}, "PBEsol's initial-state changes of the near atoms' lines, with no hole, eV": {"O266 1s": 1.8, "O260 1s": 0.48, "Si166 2p": 1.24, "Hf50 4f": 0.78, "O135 1s": 0.38, "O265 1s": 0.39, "O133 1s": 0.33, "O255 1s": 0.37, "O130 1s": 0.38, "Si160 2p": 0.3, "O138 1s": 0.22, "Si157 2p": 0.28, "O142 1s": 0.28, "O196 1s": 0.33, "O194 1s": 0.3, "Si171 2p": 0.33}}, {"charge": "−1", "net_spin_moment_mu_B": 0, "Fermi levels at which our DFT code's HSE06 has it lowest of the charges that stayed at the defect, in eV over the valence edge of monoclinic HfO₂ where that layer comes nearest, in a gap of 5.68 eV": [4.1, 5.68], "place": "1.5 Å into the amorphous SiO₂ from interface 1", "new_bonds_angstrom": {"Si161–O249": 1.84, "Si166–H268": 1.46}, "broken_bonds_angstrom": {"Hf47–O117": 2.84, "O138–Si166": 3.59}, "atoms_with_a_hole": [{"atom": "O266", "which": "2.5 Å from the defect's centre", "place": "0.8 Å into the amorphous SiO₂ from interface 1", "bonds_angstrom": {"Si166": 1.598, "Hf50": 1.968}, "bond_angles_degrees": [136], "iao_charge": -0.84, "O 1s shift, eV": {"HSE06": -0.56, "r²SCAN": -0.49, "PBEsol": -0.48}, "parts_of_PBEsol's_shift_eV": {"initial_state": -1.21, "final_state": 0.73}, "change_eV": {"HSE06": -0.44, "r²SCAN": -0.42, "PBEsol": -0.39}, "parts_of_PBEsol's_change_eV": {"initial_state": -0.38, "final_state": -0.01}, "size_check_eV": 0.04}, {"atom": "Si166", "which": "bonded to the added H", "place": "1.4 Å into the amorphous SiO₂ from interface 1", "bonds_angstrom": {"H268": 1.463, "O266": 1.598, "O260": 1.612, "O265": 1.656}, "iao_charge": 1.55, "Si 2p shift, eV": {"HSE06": -2.06, "r²SCAN": -2.07, "PBEsol": -1.97}, "parts_of_PBEsol's_shift_eV": {"initial_state": -1.45, "final_state": -0.52}, "change_eV": {"HSE06": -0.98, "r²SCAN": -0.97, "PBEsol": -0.9}, "parts_of_PBEsol's_change_eV": {"initial_state": -0.95, "final_state": 0.05}, "size_check_eV": 0.04}, {"atom": "O138", "which": "5.0 Å from the defect's centre", "place": "0.2 Å into the monoclinic HfO₂ from interface 1", "bonds_angstrom": {"Hf47": 1.918, "Hf45": 1.95}, "bond_angles_degrees": [131], "iao_charge": -0.71, "O 1s shift, eV": {"HSE06": -1.49, "r²SCAN": -1.41, "PBEsol": -1.34}, "parts_of_PBEsol's_shift_eV": {"initial_state": -1.43, "final_state": 0.09}, "change_eV": {"HSE06": -1.86, "r²SCAN": -1.81, "PBEsol": -1.7}, "parts_of_PBEsol's_change_eV": {"initial_state": -1.28, "final_state": -0.42}, "size_check_eV": -0.04}], "near_atoms_angstrom": {"H268": [0.0, 0.0, 0.0], "Si166": [0.23, 1.43, -0.17], "O227": [-0.83, -1.18, -1.85], "O260": [0.05, 1.99, 1.33], "O266": [1.71, 1.7, -0.72], "O265": [-0.84, 1.99, -1.31], "Si152": [-2.18, -1.13, -0.94], "O237": [-2.24, -1.19, 0.68], "O149": [1.73, -2.16, -1.5], "O145": [-2.8, 0.26, -1.51], "Hf41": [-1.19, 0.86, -2.97], "O130": [0.84, 1.04, -3.29], "O211": [0.12, -3.66, 0.34], "O267": [2.34, -2.76, 0.9], "Si161": [1.59, -3.48, -0.46], "Si160": [-0.1, 2.72, 2.74], "Hf46": [0.22, -2.69, -2.86], "O138": [-0.15, 4.66, -1.69]}, "PBEsol's initial-state changes of the near atoms' lines, with no hole, eV": {"Si166 2p": -0.95, "O227 1s": -0.23, "O260 1s": -0.41, "O266 1s": -0.38, "O265 1s": -0.26, "Si152 2p": -0.15, "O237 1s": -0.24, "O149 1s": -0.64, "O145 1s": -0.21, "Hf41 4f": -0.23, "O130 1s": -0.17, "O211 1s": -0.79, "O267 1s": -1.07, "Si161 2p": -0.21, "Si160 2p": -0.38, "Hf46 4f": -0.25}}], "agreement_of_the_functionals_on_the_changes": {"margin": 0.1, "all methods": {"on_each_atom's_sign": {"agree": 6, "disagree": 0}, "on_each_pair's_order": {"agree": 15, "disagree": 0}}, "r²SCAN against HSE06": {"on_each_atom's_sign": {"agree": 6, "disagree": 0}, "on_each_pair's_order": {"agree": 15, "disagree": 0}, "mean_difference": 0.0, "mean_absolute_difference_as_percent_of_the_mean_size": 2.2, "mean_absolute_difference_in_changes_between_atoms_as_percent_of_their_mean_size": 2.0}, "PBEsol against HSE06": {"on_each_atom's_sign": {"agree": 6, "disagree": 0}, "on_each_pair's_order": {"agree": 15, "disagree": 0}, "mean_difference": 0.0, "mean_absolute_difference_as_percent_of_the_mean_size": 8.0, "mean_absolute_difference_in_changes_between_atoms_as_percent_of_their_mean_size": 7.7}}, "median minutes for one hole on 32 CPUs, with each functional starting from the last one's orbitals": {"PBEsol": 7.5, "r²SCAN": 7.9, "HSE06": 40.9}, "run_times": ["single points of the ground state in VASP, in PBEsol, then r²SCAN, then HSE06, 3 runs (267 to 268 atoms): 3,879 to 5,537 s each on 32 vCPUs (AMD EPYC, Intel Xeon).", "single points with a core hole in VASP, in PBEsol, then r²SCAN, then HSE06, 18 runs (267 to 268 atoms): 2,412 to 4,860 s each on 32 vCPUs (AMD EPYC, Intel Xeon)."]}